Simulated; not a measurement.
{"title": "The residual resistivity of NiAl (CsCl type) with C between the sites (begun at the place that a learned potential chose), 11.8 for each 100 of all its sites", "composition, at.%": {"Ni": 44.7, "Al": 44.7, "C": 10.5}, "the perfect crystal": "NiAl (CsCl type), Pm-3m (221)", "series": ["The residual resistivity of NiAl (CsCl type) with C between the sites (begun at the place that a learned potential chose)", "The residual resistivity of NiAl (CsCl type) with defects, about 12 for each 100 of all the crystal's sites", "The residual resistivity of conductors with C between the sites, about 12 for each 100 of all the crystal's sites"], "method": "The Kubo–Greenwood formula, summed by our own script on the levels and velocities of plane-wave PAW DFT in VASP 6.6.1, in r²SCAN, PBEsol and LDA, all on structures that PBEsol relaxed at 520 eV on 2×2×2 k-points. Each method has one self-consistent run on each cell, on 8 other inequivalent k-points, at 400 eV, with a Gaussian smearing of 0.1 eV and the PBE PAW datasets C, Al and Ni. These cells have no spin, since PBEsol, begun with parallel moments, had kept none over 0.15 μB by the end of its relaxation, though its iterations can lose weak ones. A periodic cell conducts perfectly by itself, so each one's conductivity, as a mean over directions, was summed with an added scattering rate η of 0.1 to 0.5 eV (a Lorentzian's half width), and fitted to 1/(ρ + aη) + cη. The result is the cells' mean ρ, and the extrapolation is our own. The atoms are at rest, so it leaves out phonons, as well as grain boundaries, surfaces, spin–orbit coupling and localisation beyond the cell.", "structures found by": "Three supercells of different shapes each had 106 Ni and 106 Al sites. In each, 25 C atoms were put at random, but at least 2.45 Å apart, on images of one place. That place is the lowest that the learned potential PET-MAD found for a lone one, by relaxing it from 4 holes and points between neighbours. Each cell was shaken and relaxed on PET-MAD, and PBEsol then relaxed its atoms and its cell. The disorder is frozen in, and wasn't annealed. We didn't calculate whether the crystal would hold so much, or would hold it in this form, so a real film may instead have other defects, clusters or a second phase.", "our tests": "We compared about 680 of our results with about 3 defects for each 100 sites, in PBEsol, with the dilute limit by another method and program, which they needn't match exactly. In hosts with ample carriers, about 530 defects with no spin gave a median of 0.99 times that limit, with four fifths between 0.78 and 1.22 times, and all between 0.3 and 2.5. Another 70 weak scatterers, whose limit is under 5 µΩ·cm, gave 0.8 to 2.3 times, and 34 that were run with spin 0.2 to 1.9. In semimetals and other hosts with few carriers, 46 gave 0.1 to 3.3 times. That leaves out the cases that we call unresolved and ten whose guests lay in another place, and no larger amount was compared. The functionals share these errors, so their spread is no bound on them.", "lab check": "This method narrowly passed its lab check on crystals. r²SCAN (or PBEsol, for three with moments) was off by a factor of 1.32 on average, where our limit for passing is 1.35, against the measured residual resistivities of 21 crystals with 2 to 26% of vacancies or solutes. It gave 0.6 to 1.3 times the measured value, but 3.5 times for one nitride whose perfect crystal is unstable. It put in the right order all ten pairs that differ only in amount, and whose measured values differ by over 20%. None had interstitials or exchanged atoms, and none was of NiAl, TiN, Ru, Mo, Rh or Ir.", "doubts": ["Some of these results are doubtful; see the notes after them."], "results": {"r²SCAN": {"the residual resistivity, in µΩ·cm": 155, "the same from each cell alone, µΩ·cm": [163, 148, 155], "the same from η of 0.2 to 0.6 eV, µΩ·cm": 156, "the same for the perfect crystal, which should give zero, µΩ·cm": 0.3, "states at the Fermi level, per eV and atom": 0.35, "the perfect crystal's states there": 0.38}, "PBEsol": {"the residual resistivity, in µΩ·cm": 148, "the same from each cell alone, µΩ·cm": [155, 143, 147], "the same from η of 0.2 to 0.6 eV, µΩ·cm": 149, "the same for the perfect crystal, which should give zero, µΩ·cm": 0.3, "states at the Fermi level, per eV and atom": 0.38, "the perfect crystal's states there": 0.39}, "LDA": {"the residual resistivity, in µΩ·cm": 147, "the same from each cell alone, µΩ·cm": [154, 143, 146], "the same from η of 0.2 to 0.6 eV, µΩ·cm": 148, "the same for the perfect crystal, which should give zero, µΩ·cm": 0.3, "states at the Fermi level, per eV and atom": 0.37, "the perfect crystal's states there": 0.39}}, "the methods' range, as % of their mean": 5, "the resistivity over the number of defects for each 100 of all the sites, µΩ·cm": {"r²SCAN": 13, "PBEsol": 13, "LDA": 12}, "each element's rough share of the states at the Fermi level within the atoms' spheres, in r²SCAN, %": {"Ni": 85, "Al": 7, "C": 8}, "cells with as many guests that began elsewhere (each has its own random arrangements)": {"begun at the place that a DFT search chose": {"r²SCAN": {"their mean energy over these cells', eV for each guest": 0.0, "the residual resistivity, in µΩ·cm": 139}, "PBEsol": {"their mean energy over these cells', eV for each guest": -0.02, "the residual resistivity, in µΩ·cm": 135}, "LDA": {"their mean energy over these cells', eV for each guest": -0.03, "the residual resistivity, in µΩ·cm": 134}}}, "the relaxed cells, in PBEsol": {"density, g/cm³": 5.72, "the perfect crystal's density, g/cm³": 6.09, "swelling over the perfect crystal with as many sites, % by volume (unsure by 0.5 points or more)": 9.8, "a guest's mean number of host atoms within 1.25 times its distance from the second nearest": {"Al": 3.8, "Ni": 2.4}, "the largest principal strain of any cell against the perfect crystal, at equal volumes, % (unsure by up to 2 points)": 3.4, "rms move of the atoms from their sites, Å": 0.32, "shortest and typical distance from an atom of the first element to the nearest of the second, Å": {"C–C": [2.89, 3.31], "C–Al": [1.94, 2.01], "C–Ni": [1.81, 1.88], "Al–Al": [2.6, 2.77], "Al–Ni": [2.26, 2.4], "Ni–Ni": [2.4, 2.62]}}, "the first cell": {"vectors, Å": [[-0.053, -11.755, 6.01], [2.977, -5.82, -11.93], [14.662, 2.954, 2.905]], "atoms, Å": [["C", 11.89, -7.61, -2.91], ["C", 2.97, -7.28, -0.05], ["C", 8.65, -11.78, -4.63], ["C", 8.35, -5.9, 4.72], ["C", 3.71, -9.9, -8.72], ["C", 8.83, -4.44, -2.97], ["C", 8.81, -10.18, 2.95], ["C", 6.16, -10.61, -5.78], ["C", 8.29, -14.79, -4.71], ["C", 11.85, -5.7, -7.47], ["C", 10.39, -3.08, -5.88], ["C", 11.89, -8.64, -7.5], ["C", 14.53, -8.87, -1.71], ["C", 14.62, -5.89, -1.52], ["C", 4.21, -6.57, -8.8], ["C", 4.32, -3.0, -6.01], ["C", 2.84, -11.88, 1.47], ["C", 4.64, -14.13, -5.98], ["C", 8.8, -8.84, -7.47], ["C", 2.99, -2.86, 1.56], ["C", 7.31, 0.16, -0.18], ["C", 4.33, -5.88, -5.79], ["C", 12.87, -11.2, -3.48], ["C", 11.77, -10.19, -0.12], ["C", 13.11, -8.71, 5.87], ["Al", 4.49, -10.44, -6.97], ["Al", 4.39, -16.06, -4.44], ["Al", 4.28, -13.34, -4.08], ["Al", 4.29, -13.28, -1.37], ["Al", 4.51, -10.44, -4.28], ["Al", 4.46, -10.38, -1.43], ["Al", 4.33, -10.43, 1.45], ["Al", 4.37, -10.22, 4.32], ["Al", 4.2, -7.47, -6.99], ["Al", 4.33, -7.38, -4.28], ["Al", 4.39, -7.31, -1.5], ["Al", 4.39, -7.26, 1.42], ["Al", 4.37, -7.29, 4.31], ["Al", 4.3, -4.65, -7.43], ["Al", 4.38, -4.38, -4.45], ["Al", 4.46, -4.34, -1.63], ["Al", 4.45, -4.26, 1.47], ["Al", 7.38, -10.3, -7.38], ["Al", 4.33, -13.28, 1.48], ["Al", 4.29, -1.47, -1.69], ["Al", 4.42, -1.49, 1.38], ["Al", 7.22, -4.66, -10.26], ["Al", 7.23, -13.11, -4.19], ["Al", 7.29, -13.26, -1.38], ["Al", 7.32, -10.3, -4.2], ["Al", 7.32, -10.28, -1.33], ["Al", 7.37, -10.24, 1.48], ["Al", 7.3, -10.29, 4.3], ["Al", 7.37, -7.45, -7.35], ["Al", 7.32, -7.44, -4.21], ["Al", 7.16, -7.41, -1.35], ["Al", 7.2, -7.27, 1.34], ["Al", 7.32, -7.53, 4.01], ["Al", 9.96, -13.38, -4.47], ["Al", 7.35, -4.64, -7.35], ["Al", 7.35, -4.44, -4.36], ["Al", 7.35, -4.34, -1.5], ["Al", 7.37, -4.35, 1.27], ["Al", 7.43, -4.17, 4.19], ["Al", 7.31, -13.25, 1.53], ["Al", 7.29, -1.39, -1.54], ["Al", 7.38, -1.34, 1.26], ["Al", 10.39, -7.24, -7.45], ["Al", 7.04, -10.24, 7.35], ["Al", 10.17, -13.41, -1.38], ["Al", 9.96, -10.29, -4.38], ["Al", 10.2, -10.29, -1.4], ["Al", 10.3, -10.31, 1.44], ["Al", 10.24, -10.22, 4.38], ["Al", 10.3, -7.34, -4.19], ["Al", 10.41, -7.35, -1.47], ["Al", 10.36, -7.01, 1.44], ["Al", 10.05, -7.11, 4.46], ["Al", 13.08, -13.15, -4.45], ["Al", 10.25, -4.46, -7.43], ["Al", 10.29, -4.4, -4.36], ["Al", 10.32, -4.39, -1.52], ["Al", 10.31, -4.34, 1.38], ["Al", 10.25, -4.31, 4.45], ["Al", 10.41, -1.58, -4.48], ["Al", 10.42, -1.45, -1.53], ["Al", 10.39, -1.42, 1.38], ["Al", 13.28, -7.16, -7.49], ["Al", 10.28, 1.61, 1.35], ["Al", 13.18, -13.18, -1.71], ["Al", 13.76, -9.9, -4.73], ["Al", 13.23, -10.4, -1.53], ["Al", 13.08, -10.28, 1.53], ["Al", 13.1, -10.16, 4.41], ["Al", 13.35, -7.27, -4.47], ["Al", 13.24, -7.36, -1.47], ["Al", 13.17, -7.21, 1.62], ["Al", 13.2, -7.28, 4.38], ["Al", 13.2, -7.22, 7.3], ["Al", 13.28, -4.28, -7.6], ["Al", 13.34, -4.31, -4.55], ["Al", 13.26, -4.36, -1.47], ["Al", 13.11, -4.27, 1.57], ["Al", 13.19, -4.26, 4.36], ["Al", 16.39, -10.16, -4.74], ["Al", 13.32, -1.47, -4.35], ["Al", 13.22, -1.44, -1.48], ["Al", 13.16, -1.38, 1.4], ["Al", 13.22, -1.22, 4.28], ["Al", 13.19, 1.61, 1.33], ["Al", 16.08, -4.21, -7.73], ["Al", 16.01, -13.11, -1.69], ["Al", 16.02, -10.27, -1.47], ["Al", 15.96, -10.35, 1.39], ["Al", 1.29, -13.19, 1.58], ["Al", 16.6, -7.03, -4.74], ["Al", 16.03, -7.42, -1.38], ["Al", 1.32, -10.23, -1.5], ["Al", 1.41, -10.29, 1.37], ["Al", 1.49, -9.93, 4.63], ["Al", 16.08, -4.2, -4.59], ["Al", 16.09, -4.49, -1.33], ["Al", 1.46, -7.26, -1.44], ["Al", 1.49, -7.28, 1.31], ["Al", 1.45, -7.33, 4.13], ["Al", 15.99, -1.48, -4.48], ["Al", 1.31, -4.36, -4.35], ["Al", 1.34, -4.32, -1.56], ["Al", 1.41, -4.18, 1.3], ["Al", 1.45, -1.44, -1.55], ["Al", 4.58, -7.15, -10.72], ["Ni", 0.18, -5.88, 2.69], ["Ni", 0.04, -11.6, 5.91], ["Ni", 2.74, -14.53, -5.88], ["Ni", 2.79, -14.86, -2.89], ["Ni", 2.97, -11.82, -5.67], ["Ni", 2.89, -11.78, -2.85], ["Ni", 2.72, -11.68, -0.34], ["Ni", 2.71, -11.51, 3.26], ["Ni", 2.99, -8.13, -9.12], ["Ni", 2.91, -9.03, -5.56], ["Ni", 3.03, -8.93, -2.89], ["Ni", 2.97, -9.11, -0.1], ["Ni", 2.9, -8.78, 2.74], ["Ni", 2.57, -5.68, -9.06], ["Ni", 2.49, -5.95, -5.71], ["Ni", 2.83, -5.81, -2.96], ["Ni", 2.97, -5.45, -0.09], ["Ni", 2.97, -5.83, 2.89], ["Ni", 2.5, -2.95, -5.94], ["Ni", 2.86, -3.03, -2.98], ["Ni", 2.93, -2.96, -0.34], ["Ni", 2.93, 0.19, -0.19], ["Ni", 6.46, -14.72, -5.75], ["Ni", 5.76, -14.87, -2.69], ["Ni", 5.49, -12.38, -5.9], ["Ni", 5.82, -11.9, -2.65], ["Ni", 5.96, -11.76, 0.11], ["Ni", 5.8, -11.8, 2.87], ["Ni", 5.45, -8.86, -8.53], ["Ni", 5.85, -8.71, -5.79], ["Ni", 5.81, -8.88, -2.8], ["Ni", 5.81, -8.9, 0.09], ["Ni", 5.65, -8.87, 2.8], ["Ni", 5.94, -8.73, 5.45], ["Ni", 6.03, -6.08, -8.78], ["Ni", 6.17, -6.1, -5.71], ["Ni", 5.84, -5.88, -2.88], ["Ni", 5.84, -5.73, -0.07], ["Ni", 5.73, -5.77, 2.84], ["Ni", 6.15, -2.98, -5.95], ["Ni", 5.83, -2.86, -2.99], ["Ni", 5.91, -2.89, -0.11], ["Ni", 6.09, -2.77, 2.6], ["Ni", 5.48, -0.11, -0.23], ["Ni", 8.63, -14.91, -2.78], ["Ni", 9.57, -11.78, -6.34], ["Ni", 8.77, -11.78, -2.63], ["Ni", 8.75, -11.79, 0.03], ["Ni", 8.9, -12.01, 2.78], ["Ni", 8.91, -8.57, -5.61], ["Ni", 8.69, -8.79, -2.8], ["Ni", 8.85, -8.68, -0.06], ["Ni", 8.98, -8.41, 2.56], ["Ni", 8.67, -8.78, 6.03], ["Ni", 8.76, -5.98, -8.88], ["Ni", 8.81, -5.98, -5.84], ["Ni", 8.69, -6.23, -2.68], ["Ni", 8.79, -5.9, -0.03], ["Ni", 8.72, -5.81, 2.75], ["Ni", 8.56, -3.04, -6.07], ["Ni", 8.81, -2.62, -2.79], ["Ni", 8.92, -2.87, -0.07], ["Ni", 8.86, -2.87, 2.54], ["Ni", 9.15, 0.04, -0.01], ["Ni", 11.58, -14.65, -3.16], ["Ni", 11.95, -11.32, -5.45], ["Ni", 11.27, -11.97, -2.94], ["Ni", 11.85, -12.03, 0.06], ["Ni", 11.79, -11.77, 3.02], ["Ni", 11.69, -8.77, -5.65], ["Ni", 11.82, -9.48, -3.32], ["Ni", 11.73, -8.41, 0.24], ["Ni", 11.63, -8.64, 2.96], ["Ni", 11.29, -8.58, 5.82], ["Ni", 11.74, -5.62, -9.34], ["Ni", 11.68, -5.91, -5.62], ["Ni", 11.9, -5.66, -3.1], ["Ni", 11.78, -5.77, -0.03], ["Ni", 11.68, -5.73, 3.09], ["Ni", 11.76, -5.78, 5.78], ["Ni", 12.17, -2.73, -6.02], ["Ni", 11.96, -2.99, -2.93], ["Ni", 11.78, -2.97, -0.07], ["Ni", 11.73, -2.78, 2.96], ["Ni", 11.74, 0.05, -0.12], ["Ni", 11.73, 0.17, 2.74], ["Ni", 14.58, -14.6, -3.12], ["Ni", 14.79, -11.71, -3.28], ["Ni", 14.58, -11.89, -0.05], ["Ni", 14.57, -11.64, 3.04], ["Ni", 15.04, -8.42, -6.06], ["Ni", 15.24, -8.52, -3.46], ["Ni", 14.56, -8.82, 0.22], ["Ni", 14.56, -8.83, 2.8], ["Ni", 14.93, -8.51, 6.09], ["Ni", 14.84, -5.75, -6.0], ["Ni", 14.92, -5.81, -3.35], ["Ni", 14.55, -5.7, 0.34], ["Ni", 14.58, -5.78, 2.93], ["Ni", 14.75, -5.75, 5.61], ["Ni", 14.65, -2.83, -6.15], ["Ni", 14.68, -2.92, -2.88], ["Ni", 14.62, -2.89, 0.06], ["Ni", 14.61, -2.74, 2.87], ["Ni", 14.55, 0.06, -0.06], ["Ni", 14.58, 0.19, 2.76]]}, "notes_on_the_results": {"doubts": ["A cell changed its shape by 3%, which a film's surroundings might not allow."]}, "run_times": ["relaxations with the learned potential PET-MAD, and not DFT, 5 runs (55 to 237 atoms): 26 to 199 s each on 4 vCPUs (AMD EPYC).", "PBEsol test for moments, in VASP, 4 runs (212 to 237 atoms): 1,815 to 3,145 s each on 32 vCPUs (AMD EPYC, Intel Xeon).", "PBEsol relaxation, in VASP, 8 runs (212 to 237 atoms): 910 to 7,470 s each on 32 vCPUs (AMD EPYC, Intel Xeon).", "r²SCAN single point with optical matrix elements, in VASP, 6 runs (212 to 237 atoms): 3,216 to 4,909 s each on 32 vCPUs (AMD EPYC, Intel Xeon).", "PBEsol single point with optical matrix elements, in VASP, 6 runs (212 to 237 atoms): 1,290 to 3,188 s each on 32 vCPUs (AMD EPYC).", "LDA single point with optical matrix elements, in VASP, 6 runs (212 to 237 atoms): 933 to 3,550 s each on 32 vCPUs (AMD EPYC, Intel Xeon)."]}